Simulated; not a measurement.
{"formula": "MoAs2S", "space_group": "C2/m", "property": "orbital make-up of the electronic states", "method": {"name": "r²SCAN, with Löwdin's projections of the states", "program": "our DFT code", "known_error": "In our tests on 61 crystals, our DFT code and VASP agreed within 0.05 eV on a centre and 1 point on a share nine times in ten, but another choice of orbitals often changes a share by 10 to 60% of itself, and typically moves a centre by 0.1 eV, or by 0.3 for an early metal's d and 0.7 for a metal's p."}, "notes": ["Our DFT code projects the states on free atoms' orbitals, made orthogonal by Löwdin's method, and our own script averages over energy, so counts and shares are approximate.", "A shell's centre is the mean energy of the middle 80% of its filled states, over all its element's atoms, and its marks are the means around their 10% and 90% points. Its count includes its share of the bonds, so a formally empty shell has one too.", "Energies are from the Fermi level, and states are counted down to −17 eV. A shell may have gaps between its marks, so its centre is a mean and needn't be a level. Weight in a distant band can pull a mark far out, and the centre too.", "Densities of states are of both spins, and are converged to about 5%, except beside narrow peaks and in dips. Those at the Fermi level are averaged over about 0.1 eV, so beside a steep edge they take in its tail.", "The rest of the states lies in shells that aren't named, such as most elements' outer s, or in no orbital, as between the atoms. Most metals' empty p shells aren't projected on, so their neighbours' counts and shares take in part of that weight."], "values": {"filled_shells": {"Mo 4d": {"electrons_per_atom": 5.2, "centre_eV": -3.15, "lower_mark_eV": null, "upper_mark_eV": -0.9}, "As 4s": {"electrons_per_atom": 1.7, "centre_eV": -10.71, "lower_mark_eV": -13.3, "upper_mark_eV": -5.4}, "As 4p": {"electrons_per_atom": 3.2, "centre_eV": -3.16, "lower_mark_eV": null, "upper_mark_eV": -1.0}, "S 3p": {"electrons_per_atom": 4.3, "centre_eV": -4.06, "lower_mark_eV": -5.9, "upper_mark_eV": -1.7}}, "states_at_the_fermi_level_per_eV_per_atom": 0.18, "mean_states_per_eV_per_atom_in_ranges_from_the_fermi_level": {"−1.5 to 0 eV": 0.43, "−0.3 to 0 eV": 0.18, "0 to 0.3 eV": 0.18, "0 to 1.5 eV": 0.28}, "shares_at_the_fermi_level_percent": {"Mo 4d": 44, "As 4p": 43, "S 3p": 7, "As 4s": 3, "the rest": 3}, "states_at_the_fermi_level_per_eV_per_atom_of_its_element": {"Mo 4d": 0.32, "As 4s": 0.01, "As 4p": 0.15, "S 3p": 0.05}}, "structure": {"cell": {"a": 16.654, "b": 3.064, "c": 6.314, "beta": 92.68}, "sites": [["Mo", "4i", 0.2446, 0, 0.3222], ["As", "4i", 0.0273, 0, 0.8239], ["As", "4i", 0.1717, 0, 0.9323], ["S", "4i", 0.3542, 0, 0.5819]], "relaxed_in": "r²SCAN", "starting_structure": "a calculated one from the Alexandria database"}, "ground_state": {"method": "r²SCAN", "program": "our DFT code", "energy_above_hull_meV_per_atom": 62, "magnetic_order": "none"}, "notes_on_the_results": {"notes": ["Part of Mo 4d lies far down, among the s bands, which pull its lower mark down to −7.7 eV, so that isn't given as a value.", "Part of As 4p lies far down, among the s bands, which pull its lower mark down to −8.0 eV, so that isn't given as a value.", "Within 1.5 eV of the Fermi level the density of states, per eV and atom and averaged over about 0.1 eV, is highest (0.70) at −1.00 eV. Within 1.5 eV of the Fermi level it is lowest (0.16) at +0.35 eV."]}, "run_times": {"this_property": ["Our DFT code, r²SCAN single point with density of states (8 atoms, 864 k-points, 5,324-point k-mesh for the density of states): 65 s on 16 vCPUs (AMD EPYC)."]}}